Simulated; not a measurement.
{"formula": "KNa3Al4Si4O16", "space_group": "P6_3", "property": "band gap", "method": {"name": "HSE06, without phonons or spin–orbit coupling, but for the values that name the coupling", "program": "dft"}, "values": {"band_gap_eV": 6.46, "gap_type": "indirect, but nearly direct", "valence_top_at": "K", "conduction_bottom_at": "Γ", "least_direct_gap_eV": 6.47, "least_direct_gap_at": "Γ", "band_gap_with_spin_orbit_eV": 6.46}, "structure": {"cell": {"a": 9.956, "c": 8.391}, "sites": [["K", "2a", 0, 0, 0.0027], ["Na", "6c", 0.0046, 0.4472, 0.4961], ["Al", "2b", "1/3", "2/3", 0.2979], ["Al", "6c", 0.0881, 0.3313, 0.8092], ["Si", "2b", "1/3", "2/3", 0.6951], ["Si", "6c", 0.0888, 0.3322, 0.1806], ["O", "2b", "1/3", "2/3", 0.5034], ["O", "6c", 0.0149, 0.309, 0.0029], ["O", "6c", 0.0443, 0.7794, 0.8066], ["O", "6c", 0.0617, 0.7772, 0.1752], ["O", "6c", 0.1575, 0.5112, 0.2335], ["O", "6c", 0.1687, 0.5256, 0.7578]], "relaxed_in": "r²SCAN", "starting_structure": "a calculated one from the Materials Project"}, "ground_state": {"method": "r²SCAN", "program": "dft", "energy_above_hull_meV_per_atom": 0, "band_gap_eV": 5.35, "magnetic_order": "none"}, "notes_on_the_results": {"notes": ["Spin–orbit coupling doesn't change the gap in r²SCAN on this structure, and so is taken not to change HSE06's."], "on_the_method": {"known_error": "In our tests on 19 crystals other than halides to which it gave over 6 eV, HSE06 missed the measured gap, mostly an edge of absorption, by 0.65 eV on average, and was usually too narrow."}}, "run_times": {"this_property": ["HSE06 single point with band energies (56 atoms, 12 k-points, bands at 4 k-points): 95 s on 16 vCPUs (AMD EPYC).", "r²SCAN+SOC single point with band energies (56 atoms, 3×3×3 k-mesh, with a search for the band edges over many further k-points): 2.5 min on 16 vCPUs (AMD EPYC).", "Together these used 66 vCPU-minutes.", "Of these, the runs added for a study of the band edges with spin–orbit coupling (methods run: r²SCAN+SOC) used 40 vCPU-minutes.", "A calculation may also rest on runs that weren't added for it."]}}